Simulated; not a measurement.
{"formula": "BaSi2O5", "space_group": "Pnma", "property": "thermal expansion", "method": {"name": "the quasi-harmonic approximation to first order (Grüneisen's relation), by finite displacements in r²SCAN", "program": "The DFT code for the forces and stresses, with our own scripts for the phonons and their sums", "known_error": "In our test of r²SCAN on 31 insulators without moments, mostly simple and all bonded in three dimensions, the mean coefficient near 300 K was typically 9% from the measured one, and nine in ten were within 20%, while the seven whose axes were compared, all uniaxial, were typically 1 × 10⁻⁶/K off along an axis and 4 at worst, which a crystal that expands more may exceed."}, "notes": ["The phonons are frozen waves at 2 special wavevectors, in supercells of up to 64 atoms, with the crystal pulled and pushed by up to 0.8%.", "The modes and the stiffness are kept as at 0 K, so above 300 K a real crystal's coefficient usually rises further than these do.", "The full quasi-harmonic approximation, which lets the crystal soften as it swells, tends to overshoot in insulators. Here the full approximation takes each frequency as a straight line in the strain. In our test on seven cubic crystals, a fifth to a third of its rise over the first-order value came from that simplification.", "The listed modes are at the volume of 0 K, and their Grüneisen parameters are for pressure from all sides. A single mode's is less sure than a group's, above all at a low frequency.", "Left out are defects, melting and other changes of phase, and any anharmonicity beyond the modes' shift with strain.", "A mean coefficient is over the directions, and at one temperature unless a range is named. The bulk moduli are Reuss's bound. Those at 0 and 300 K are the static lattice's at those temperatures' volumes, so they have only the softening that comes from swelling. The modes are grouped by frequency, and their Grüneisen parameters are weighted by heat capacity. Those, the thermal pressures and any compliances are at the volume of 0 K with zero-point motion, and the mean coefficient is the thermal pressure over three times the modulus there.", "Wavevectors q are in the reciprocal axes of the conventional cell.", "The remaining notes are on the crystal's structure and ground state.", "The gap in r²SCAN is typically 20 to 30% too narrow, by our tests."], "caution": "Some of these results are doubtful; see the notes after them.", "structure": {"cell": {"a": 13.56, "b": 7.699, "c": 4.632}, "sites": [["Ba", "4c", 0.0437, 0.25, 0.2155], ["Si", "8d", 0.1834, 0.5481, 0.6378], ["O", "4c", 0.3383, 0.25, 0.0446], ["O", "8d", 0.0865, 0.0374, 0.7618], ["O", "8d", 0.219, 0.0541, 0.3458]], "relaxed_in": "r²SCAN", "starting_structure": "a measured one from the Crystallography Open Database"}, "values": {"mean_linear_expansion_at_300_K_1e-6_per_K": 12.0, "expansion_by_axis_at_300_K_1e-6_per_K": {"a": 11.9, "b": 7.9, "c": 16.2}, "thermal_pressure_by_axis_at_300_K_MPa_per_K": {"a": 2.1, "b": 1.9, "c": 2.0}, "compliances_at_0_K_per_TPa": {"S11": 12.2, "S22": 7.75, "S33": 14.1, "S12": -2.33, "S13": -5.01, "S23": -0.74}, "mean_linear_expansion_by_temperature_1e-6_per_K": {"100 K": 8.3, "200 K": 10.9, "300 K": 12.0, "400 K": 12.6, "500 K": 13.0, "700 K": 13.4, "1000 K": 13.7, "1300 K": null}, "mean_linear_expansion_from_300_to_1000_K_1e-6_per_K": 13.2, "fully_quasi_harmonic_expansion_at_300_K_1e-6_per_K": 12.8, "mean_gruneisen_parameter_at_300_K": 1.11, "mean_frequency_by_third_of_the_modes_cm-1": {"lowest": 124, "middle": 379, "highest": 913}, "gruneisen_parameter_by_third_of_the_modes": {"lowest": 1.9, "middle": 0.4, "highest": 0.4}, "part_of_mean_expansion_by_third_of_the_modes_1e-6_per_K": {"lowest": 9.8, "middle": 1.6, "highest": 0.6}, "thermal_pressure_at_300_K_MPa_per_K": 2.0, "zero_point_swelling_percent_of_volume": 0.75, "volume_at_300_K_Å3_per_atom": 15.34, "density_at_300_K_g_per_cm3": 3.7, "static_bulk_modulus_GPa": 57, "bulk_modulus_at_0_K_GPa": 56, "bulk_modulus_at_300_K_GPa": 54, "heat_capacity_at_constant_pressure_at_300_K_J_per_K_mol_atoms": 16.8, "specific_heat_at_300_K_J_per_g_K": 0.491, "calculated_wavevectors": [{"at": "q = (1/2, 0, 0)", "percent_of_zone": 50.0, "modes_as_cm-1_and_gruneisen_parameter": [[33, -0.1], [33, -0.1], [37, 2.9], [37, 2.9], [62, 1.7], [62, 1.7], [62, -0.1], [62, -0.1], [71, 2.7], [71, 2.7], [91, 2.3], [91, 2.3], [96, 2.5], [96, 2.5], [98, 2.7], [98, 2.7], [113, 1.7], [113, 1.7], [128, 2.4], [128, 2.4], [136, 2.9], [136, 2.9], [144, 2.5], [144, 2.5], [183, 1.67], [183, 1.67], [186, 0.31], [186, 0.31], [199, 1.05], [199, 1.05], [206, 1.65], [206, 1.65], [241, 0.48], [241, 0.48], [257, 0.6], [257, 0.6], [287, 1.13], [287, 1.13], [310, 0.66], [310, 0.66], [322, 0.47], [322, 0.47], [331, 0.11], [331, 0.11], [342, 0.43], [342, 0.43], [382, 0.24], [382, 0.24], [385, 0.71], [385, 0.71], [428, 0.35], [428, 0.35], [449, 0.07], [449, 0.07], [457, 0.6], [457, 0.6], [459, 0.35], [459, 0.35], [472, 0.16], [472, 0.16], [488, 0.05], [488, 0.05], [528, 0.45], [528, 0.45], [530, 0.48], [530, 0.48], [593, 0.65], [593, 0.65], [691, 0.4], [691, 0.4], [756, 0.48], [756, 0.48], [757, 0.47], [757, 0.47], [800, 0.59], [800, 0.59], [974, 0.26], [974, 0.26], [982, 0.37], [982, 0.37], [989, 0.39], [989, 0.39], [1000, 0.16], [1000, 0.16], [1034, 0.24], [1034, 0.24], [1040, 0.23], [1040, 0.23], [1078, 0.04], [1078, 0.04], [1080, 0.24], [1080, 0.24], [1096, 0.19], [1096, 0.19], [1173, 0.31], [1173, 0.31]]}, {"at": "q = (1/2, 0, 1/2)", "percent_of_zone": 50.0, "modes_as_cm-1_and_gruneisen_parameter": [[67, 3.9], [67, 3.9], [74, 2.7], [74, 2.7], [84, 1.6], [84, 1.6], [90, 3.1], [90, 3.1], [93, 1.7], [93, 1.7], [96, 1.7], [96, 1.7], [114, 2.5], [114, 2.5], [123, 2.5], [123, 2.5], [132, 1.8], [132, 1.8], [142, 1.9], [142, 1.9], [144, 1.1], [144, 1.1], [149, 1.3], [149, 1.3], [153, 2.3], [153, 2.3], [169, 1.2], [169, 1.2], [261, 0.72], [261, 0.72], [261, 0.15], [261, 0.15], [264, 0.69], [264, 0.69], [265, 0.33], [265, 0.33], [299, 0.15], [299, 0.15], [308, 0.42], [308, 0.42], [311, 0.15], [311, 0.15], [313, 0.14], [313, 0.14], [345, 0.52], [345, 0.52], [356, 0.68], [356, 0.68], [377, 0.09], [377, 0.09], [381, 0.13], [381, 0.13], [398, 0.51], [398, 0.51], [416, 0.61], [416, 0.61], [478, 0.39], [478, 0.39], [479, 0.4], [479, 0.4], [491, 0.37], [491, 0.37], [494, 0.37], [494, 0.37], [630, 0.51], [630, 0.51], [632, 0.51], [632, 0.51], [685, 0.48], [685, 0.48], [685, 0.48], [685, 0.48], [777, 0.48], [777, 0.48], [780, 0.48], [780, 0.48], [986, 0.28], [986, 0.28], [986, 0.28], [986, 0.28], [1027, 0.23], [1027, 0.23], [1030, 0.22], [1030, 0.22], [1047, 0.28], [1047, 0.28], [1062, 0.28], [1062, 0.28], [1071, 0.25], [1071, 0.25], [1074, 0.28], [1074, 0.28], [1081, 0.11], [1081, 0.11], [1082, 0.12], [1082, 0.12]]}]}, "measured": ["Measured: density 3.774 g/cm³ (sanbornite (β), X-ray density).", "Measured: density 3.7 g/cm³ (orthorhombic, 298 K).", "Measured: density 3.7 g/cm³ (sanbornite (β, orthorhombic)).", "Measured: heat capacity 32.05 cal/(mol K) (298 K).", "Measured: heat capacity 134.2 J/(mol K) (298 K).", "Measured: heat capacity 134.2 J/(mol K), or 16.77 J/(K·mol of atoms) (298 K).", "Measured: linear thermal expansion coefficient 14.1 10⁻⁶/K.", "Measured: volume 15.05 Å³/atom (diffraction)."], "ground_state": {"method": "r²SCAN", "program": "dft", "energy_above_hull_meV_per_atom": 0, "magnetic_order": "none"}, "notes_on_the_results": {"notes": ["As a check, a set that samples the zone more coarsely (one special wavevector, in a supercell of 64 atoms) gives a mean coefficient of 13.0 × 10⁻⁶/K and a mean Grüneisen parameter of 1.20. Along an axis the two sets' coefficients differ by up to 2.3 × 10⁻⁶/K. Both sets were chosen by the learned potentials PET-OMAD and PET-MAD, which give 15.6 and 15.8 × 10⁻⁶/K for the mean coefficient, on structures that the potentials relaxed and DFT didn't.", "By 1300 K its length along an axis has changed by over 1.7%, beyond which this first-order theory isn't trusted. At face value, and if the crystal stays solid, its mean coefficient is 13.8 × 10⁻⁶/K at 1300 K, which isn't counted as a result.", "In the coarser set of wavevectors, the Grüneisen parameters of the groups of modes differ by up to 0.24, and their mean frequencies by up to 6%.", "Modes with a negative Grüneisen parameter cancel under 1% of what the rest adds to the mean coefficient. In the coarser set that share is 0%.", "In DFT the crystal has no imaginary mode at the wavevectors that were calculated for these numbers, near the volume that zero-point motion gives it. It is stable throughout the zone in the learned potentials PET-OMAD, PET-MAD and PET-OMat, on structures that the potentials relaxed and DFT didn't.", "A separate calculation of its harmonic spectrum, by frozen waves, found no imaginary mode at its own wavevectors."]}, "run_times": {"this_property": ["The learned potential PET-OMAD, relaxation, and quasi-harmonic phonons in supercells (32-atom unit cell): 4.7 min on 16 vCPUs (AMD EPYC).", "The learned potential PET-MAD, relaxation, and quasi-harmonic phonons in supercells (32-atom unit cell): 6.2 min on 16 vCPUs (AMD EPYC).", "The learned potential PET-OMat, relaxation, and quasi-harmonic phonons in supercells (32-atom unit cell): 6.1 min on 16 vCPUs (AMD EPYC).", "r²SCAN single point, 270 runs: from 7 s (32 atoms, 60 k-points) to 40 s (64 atoms, 18 k-points) on 16 vCPUs (AMD EPYC), summing to 1.7 h.", "Together these used 31 vCPU-hours."]}}